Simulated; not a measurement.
{"formula": "Sr3TeS2", "space_group": "Immm", "property": "refractive index and optical absorption", "method": {"name": "r²SCAN+rVV10 by independent particles, moved to HSE06's gap, without excitons, local fields, phonons or spin–orbit coupling", "program": "dft", "known_error": "In our tests on 54 crystals with direct gaps over 1.2 eV, it missed the refractive index measured below the gap by 3% on average, while Abbe numbers were about a quarter too high, and absorption near the edge was often only half the measured."}, "notes": ["If p, d or f levels of Te form a band edge, spin–orbit coupling mixes them, which can shrink the spread between polarisations.", "The onsets share the error of HSE06's gap. In our tests on 150 semiconductors to which it gave 1 to 4 eV, HSE06 missed the measured gap by 0.3 eV on average, and was up to about 1 eV too narrow in ionic ones.", "Coordinates of k are in the reciprocal axes of the conventional cell.", "The remaining notes are on the crystal's structure and ground state.", "The gap in r²SCAN+rVV10 is typically 20 to 30% too narrow, by our tests.", "With spin–orbit coupling a gap in r²SCAN+rVV10 is usually too narrow, so it needn't be nearer the real one than the gap without."], "caution": "Some of these results are doubtful; see the notes after them.", "structure": {"cell": {"a": 4.384, "b": 6.296, "c": 13.246}, "sites": [["Sr", "2a", 0, 0, 0], ["Sr", "4i", 0, 0, 0.3176], ["Te", "2d", 0.5, 0, 0.5], ["S", "4j", 0.5, 0, 0.165]], "relaxed_in": "r²SCAN+rVV10", "starting_structure": "a calculated one from the Alexandria database"}, "values": {"refractive_index_at_long_wavelengths": 2.18, "electronic_permittivity": 4.76, "refractive_index_at_589_nm": 2.3, "refractive_index_at_589_nm_by_polarisation": {"along a": 2.3, "along b": 2.29, "along c": 2.3}, "birefringence_at_long_wavelengths": 0.008, "birefringence_at_589_nm": 0.015, "abbe_number": 13, "onset_of_direct_absorption_at_1_per_μm_eV": 3.06, "onset_above_band_gap_eV": 0.42, "onset_of_direct_absorption_at_10_per_μm_eV": 3.67, "direct_absorption_at_589_nm_per_μm": 0, "efficiency_of_an_ideal_solar_cell_0.5_μm_thick_by_direct_absorption_percent": 3.2}, "ground_state": {"method": "r²SCAN+rVV10", "program": "dft", "energy_above_hull_meV_per_atom": 55, "magnetic_order": "none"}, "notes_on_the_results": {"notes": ["Every transition is moved up by 0.46 eV, which makes the least direct gap 3.00 eV, as in HSE06. The band gap in HSE06 is 2.64 eV, and without phonons nothing is absorbed between the two.", "The transition across r²SCAN+rVV10's least direct gap, at the zone-boundary point k = (0, 0, 1), is allowed: its Kane energy 2|p|²/m is 1.34 eV, as a mean over polarisations (4.0 along a, 0.00 along b and 0.00 along c).", "Some polarisation reaches 1 per μm at 3.01 eV, and at 3.57 eV all of them do, a spread of 0.56 eV. By axis, it is first reached at 3.01 eV along a, 3.57 eV along b and 3.34 eV along c.", "Up to 10 eV, the mean ε₂, smoothed by 0.1 eV, has a peak of 7.1 at 6.5 eV.", "Sunlight (AM1.5G) offers 4.6 mA/cm² above the band gap of 2.64 eV, of which a film 500 nm thick on a mirror, with no reflection at its front, absorbs 1.5 by direct transitions. With only the radiative loss of a perfect absorber with that gap, a film's efficiency would be 3.2%. With so indirect a gap a real film also absorbs with a phonon's help, as silicon does, and could be far more efficient.", "Spin–orbit coupling, which is left out, narrows the least direct gap by 0.13 eV, and may move the onsets by as much."]}, "run_times": {"this_property": ["HSE06 single point with band energies (6 atoms, 48 k-points, bands at 3 k-points): 10 s on 16 vCPUs (AMD EPYC).", "r²SCAN+rVV10 single point with independent-particle optics (6 atoms, 120 k-points, 60-point k-mesh for the optics, 77 bands, k·p interpolation between the k-points): 42 s on 4 vCPUs (AMD EPYC).", "r²SCAN+rVV10 single point with independent-particle optics (6 atoms, 120 k-points, 1 k-point for the optics, 29 empty bands): 19 s on 4 vCPUs (AMD EPYC).", "Together these used 6.7 vCPU-minutes."]}}